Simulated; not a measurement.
{"formula": "Fe3Co5", "space_group": "Im-3m", "property": "magnetic ground state among collinear orders", "method": {"name": "r²SCAN", "program": "dft", "known_error": "On metals of V to Ni other than oxides and halides in our tests, it told rightly whether a magnet has a net moment or is an antiferromagnet in 82 of 96, made strong magnets' net moments 14% too large on average, and gave moments to 13 of 22 that have no magnetic order. Its competing phases and elements may have used any of our builds. Put on one zero, their energies agreed within 0.13 meV per atom in nine of ten, but about one magnetic run in fifty ended in another state."}, "notes": ["The moments are spins alone, and a site's is that within a sphere whose radius is about 0.4 of its atom's shortest bond.", "A label such as Co1 counts that element's sites, in the structure's order.", "Moments that are too large can reverse the polarisation's sign, as they do in iron.", "r²SCAN puts the magnetic metals Cr, Fe and Co too low in energy beside many of their compounds, so one that has been made can seem unstable, most of all where that element is among its competing phases.", "In our tests r²SCAN made most magnetic metals' net moments too large, a few by over half. A weak moment can be several times too large, and even a large one may not be real."], "caution": "Some of these results are doubtful; see the notes after them.", "values": {"magnetic_order": "ferromagnetic", "kind_of_order_is_decided_in_this_method": true, "net_moment_μB_per_formula_unit": 18.24, "magnetisation_T": 2.35, "site_moments_μB": {"Fe": 3.05, "Co1": 2.09, "Co2": 1.99}, "spin_polarisation_at_fermi_level_percent": -55, "list_of_orders": [{"order": "parallel spins", "energy_meV_per_magnetic_atom": 0}, {"order": "spins opposed in none of the Co2–Fe pairs at 2.45 Å, all of the Co1–Co2 pairs at 2.45 Å and all of the Co1–Fe pairs at 2.83 Å", "energy_meV_per_magnetic_atom": 140}, {"order": "parallel spins on Fe, Co1 and Co2 with the smaller Fe opposed (0.8 to 3.0 μB on Fe)", "energy_meV_per_magnetic_atom": 223}]}, "structure": {"cell": {"a": 5.654}, "sites": [["Fe", "6b", 0, 0.5, 0.5], ["Co", "2a", 0, 0, 0], ["Co", "8c", 0.25, 0.25, 0.25]], "relaxed_in": "r²SCAN", "starting_structure": "a calculated one from the Alexandria database"}, "ground_state": {"method": "r²SCAN", "program": "dft", "energy_above_hull_meV_per_atom": 12}, "notes_on_the_results": {"notes": ["By their coarse meshes of k-points, the list's energies can be several meV off.", "The polarisation is averaged over about 0.1 eV, and is negative since it favours the minority spin.", "This is the lowest state found from 12 collinear starts. The list's distances and energies, per Fe or Co atom, are from rougher runs with fewer k-points, on the structure relaxed from parallel spins. The list leaves out further states, from +240 up."]}}